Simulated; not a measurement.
{"formula": "La2MoN4", "space_group": "P2_1/c", "property": "electric field gradients and quadrupole couplings", "method": {"name": "r²SCAN", "program": "dft", "known_error": "In our tests on 74 crystals, 83 quadrupole couplings of various elements lay typically 10% from the measured ones, and within 25% four times in five, though small ones can be far off."}, "notes": ["The gradients are for atoms at rest. Vzz is the tensor's principal value of largest size. A coupling is the size of eQVzz/h, for the isotope's tabulated quadrupole moment Q (Stone, IAEA, INDC(NDS)-0833, 2021). A site's number counts its element's sites in the structure's order.", "The remaining notes are on the crystal's structure and ground state.", "The gap in r²SCAN is typically 20 to 30% too narrow, by our tests."], "caution": "Some of these results are doubtful; see the notes after them.", "structure": {"cell": {"a": 5.995, "b": 7.397, "c": 11.405, "beta": 117.04}, "sites": [["La", "4e", 0.0249, 0.0055, 0.3011], ["La", "4e", 0.2977, 0.6591, 0.5682], ["Mo", "4e", 0.3506, 0.218, 0.585], ["N", "4e", 0.1309, 0.1671, 0.1362], ["N", "4e", 0.266, 0.5196, 0.0572], ["N", "4e", 0.2794, 0.1773, 0.9234], ["N", "4e", 0.3108, 0.7473, 0.7971]], "relaxed_in": "r²SCAN", "starting_structure": "a guess, made by putting other elements into another crystal's structure, and relaxing or resizing it with learned potentials"}, "values": {"sites": {"La1": {"Vzz_1e21_V_per_m2": 12.8, "asymmetry": 0.71, "isotope": "139La", "quadrupole_coupling_size_MHz": 63.9, "highest_NQR_line_MHz": 13.0}, "La2": {"Vzz_1e21_V_per_m2": -9.14, "asymmetry": 0.65, "isotope": "139La", "quadrupole_coupling_size_MHz": 45.5, "highest_NQR_line_MHz": 9.32}, "Mo": {"Vzz_1e21_V_per_m2": -5.53, "asymmetry": 0.79, "isotope": "95Mo", "quadrupole_coupling_size_MHz": 2.94, "highest_NQR_line_MHz": 0.805}, "N1": {"Vzz_1e21_V_per_m2": -1.66, "asymmetry": 0.51, "Vzz_axis": "at 18° to its shortest bond (to Mo)", "isotope": "14N", "quadrupole_coupling_size_MHz": 0.821, "highest_NQR_line_MHz": 0.721}, "N2": {"Vzz_1e21_V_per_m2": -1.73, "asymmetry": 0.81, "Vzz_axis": "at 19° to its shortest bond (to Mo)", "isotope": "14N", "quadrupole_coupling_size_MHz": 0.854, "highest_NQR_line_MHz": 0.813}, "N3": {"Vzz_1e21_V_per_m2": -1.24, "asymmetry": 0.77, "Vzz_axis": "towards a neighbouring Mo", "isotope": "14N", "quadrupole_coupling_size_MHz": 0.614, "highest_NQR_line_MHz": 0.578}, "N4": {"Vzz_1e21_V_per_m2": 1.74, "asymmetry": 0.34, "Vzz_axis": "at 90° to its shortest bond (to Mo)", "isotope": "14N", "quadrupole_coupling_size_MHz": 0.859, "highest_NQR_line_MHz": 0.717}}}, "ground_state": {"method": "r²SCAN", "program": "dft", "energy_above_hull_meV_per_atom": 0, "magnetic_order": "none"}, "notes_on_the_results": {"notes": ["By Löwdin's projections, N1's p orbital along the axis of Vzz holds 1.37 electrons, and the two across it 1.37 each on average; N2's p orbital along the axis of Vzz holds 1.34 electrons, and the two across it 1.36 each on average; N4's p orbital along the axis of Vzz holds 1.36 electrons, and the two across it 1.39 each on average. These counts move charge from anions to cations, so they compare only between sites with like neighbours, and to about 0.03 electron. In our tests an imbalance of under 0.2 electron followed the gradient poorly.", "Where the asymmetry is near 1, Vzz's sign and axis say little."]}, "run_times": {"this_property": ["r²SCAN single point with electric field gradients (28 atoms, 90 k-points): 15 s on 16 vCPUs (AMD EPYC).", "r²SCAN single point (28 atoms, 90 k-points): 30 s on 16 vCPUs (AMD EPYC).", "Together these used 12 vCPU-minutes."]}}